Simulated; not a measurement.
{"formula": "FePd9In2", "space_group": "P4/mmm", "property": "magnetocrystalline anisotropy and orbital moments", "method": {"name": "r²SCAN with spin–orbit coupling, in the projected form, by second variation, summed by tetrahedra", "program": "dft", "known_error": "On 20 ferromagnetic metals in our tests, given their measured structures and orders, it had the measured easy direction for 16 and the anisotropy constant within a factor of two for 10, but another order can reverse its sign. r²SCAN has no unique form for spins that can tilt. On 60 random magnets with small cells, in the DFT code but with smearing, older PAW data and coarser k-meshes, the spin–orbit part in its multicollinear form, which we trust less, differed from the projected form's by a median of 21%, and had the other sign for 6. In the projected form, second variation came within 10% of self-consistent runs for 56 of the 58 of those that had both."}, "notes": ["The anisotropy is for 0 K, and includes the dipolar energy. We haven't tested the orbital moments against measurements.", "An element's sites are numbered as they come in the structure.", "The remaining notes are on the crystal's structure and ground state.", "r²SCAN puts the magnetic metals Cr, Fe and Co too low in energy beside many of their compounds, so one that has been made can seem unstable, most of all where that element is among its competing phases.", "r²SCAN can give a metal moments that are too large, or that the real one lacks, and can choose the wrong order."], "caution": "The crystal's structure or ground state is in some doubt; see the notes after the results.", "values": {"anisotropy_constant_MJ_per_m3": 0.015, "anisotropy_energy_meV_per_magnetic_atom": 0.018, "easy_axis": "c", "direction_is_clear_of_the_k_point_error": false, "orbital_moments_μB": {"spins along c": {"Fe": 0.058, "Pd1": 0.032, "Pd3": 0.001, "Pd4": 0.023}, "spins along a": {"Fe": 0.06, "Pd1": 0.032, "Pd3": 0.004, "Pd4": 0.023}}}, "structure": {"cell": {"a": 3.973, "c": 11.746}, "sites": [["Fe", "1a", 0, 0, 0], ["Pd", "1c", 0.5, 0.5, 0], ["Pd", "2e", 0, 0.5, 0.5], ["Pd", "2h", 0.5, 0.5, 0.328], ["Pd", "4i", 0, 0.5, 0.1559], ["In", "2g", 0, 0, 0.3296]], "relaxed_in": "r²SCAN", "starting_structure": "a calculated one, made by putting other elements into a structure from the Materials Project or the Crystallography Open Database and relaxing it with the learned potential PET-OMat"}, "ground_state": {"method": "r²SCAN", "program": "dft", "energy_above_hull_meV_per_atom": 22, "magnetic_order": "antiferromagnetic", "kind_of_order_is_decided_in_this_method": false}, "notes_on_the_results": {"notes": ["In the calculated order, spins are parallel out to 11.24 Å, and opposed in all of the Fe–Fe pairs at 11.75 Å and in none at 11.92 Å. The real crystal's pattern can be another.", "Spin–orbit coupling is added to the collinear state by second variation. In r²SCAN the spin moments within atomic spheres are Fe ±3.57, Pd1 ±0.32, Pd3 ±0.04, Pd4 ±0.22 μB. The magnetic atoms are taken to be those of Fe.", "The easy axis comes out as c. Spins at right angles to it, along a, cost 0.018 meV per magnetic atom more, so K = 0.015 MJ/m³, to within about 0.069 from the k-points and how they are summed. K is too near its error, so which direction is easier isn't settled.", "In meV per magnetic atom, the energy along a less that along c is made of +0.092 from spin–orbit coupling in second variation with smearing, +0.030 from removing the smearing and −0.105 from the dipolar fields between the atoms (without a sample's shape). Half the change in each element's spin–orbit energy is Fe −0.060, Pd +0.134, In +0.018. That splits what two elements cause together equally between them, and would add up to the first part if second order were exact.", "Orbital moments are means over a site's atoms, projected on orthogonalised (Löwdin) atomic orbitals, in second variation, and positive where parallel to the atom's spin.", "The dipolar part is summed over the spin density of the run without spin–orbit coupling. It leaves out each atom's field on itself, taking an atom to be all the points that lie nearest to it.", "In its projected form, r²SCAN sees the spin density only along the direction that is being tested, so a tilt of the spins away from that direction has no exchange field.", "The finest k-mesh has 784 points. The directions' energies are summed on it by tetrahedra, which have no smearing but converge more slowly with the k-mesh. The density, the spin and orbital moments and the elements' shares have a Gaussian smearing of 0.1 eV. The PAW data and the cutoff, of 561 eV, are the defaults of the DFT code.", "The remaining notes are on the crystal's structure and ground state.", "The magnetic order is undecided, since the lowest states are too close to rank with confidence."]}, "run_times": {"this_property": ["r²SCAN single point (24 atoms, 98 k-points, spin-polarised): 28 s on 8 vCPUs (Intel Xeon).", "NumPy and SciPy, dipolar sum over the spin density: 11 s on 8 vCPUs (Intel Xeon).", "r²SCAN single point with force-theorem magnetic anisotropy, continued from the converged state, 2 runs (24 atoms, 98 k-points, spin-polarised): 1.8 min and 4.9 min (784-point k-mesh for the non-self-consistent bands) on 8 vCPUs (Intel Xeon).", "Together these used 59 vCPU-minutes."]}}